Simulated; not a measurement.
{"formula": "CoGeOSe", "space_group": "Pca2_1", "property": "electric field gradients and quadrupole couplings", "method": {"name": "r²SCAN", "program": "dft", "known_error": "In our tests on 74 crystals, none a known magnet or with a U, 83 quadrupole couplings lay typically 10% from the measured ones, but small ones can be far off, and in four salts with nearly degenerate d orbitals Fe's Mössbauer splittings were mostly 1.6 to 3 times too large."}, "notes": ["The gradients are for atoms at rest. Vzz is the tensor's principal value of largest size. A coupling is the size of eQVzz/h, for the isotope's tabulated quadrupole moment Q (Stone, IAEA, INDC(NDS)-0833, 2021).", "The remaining notes are on the crystal's structure and ground state.", "r²SCAN can choose the wrong magnetic order, or give one to a crystal that really has none.", "r²SCAN puts the magnetic metals Cr, Fe and Co too low in energy beside many of their compounds, so this crystal's energy above the hull may be too high."], "caution": "The crystal's structure or ground state is in some doubt; see the notes after the results.", "values": {"sites": {"Co": {"Vzz_1e21_V_per_m2": -4.5, "asymmetry": 0.79, "isotope": "59Co", "quadrupole_coupling_size_MHz": 45.7, "highest_NQR_line_MHz": 9.13}, "Ge": {"Vzz_1e21_V_per_m2": -11.6, "asymmetry": 0.69, "isotope": "73Ge", "quadrupole_coupling_size_MHz": 54.8, "highest_NQR_line_MHz": 8.78}, "O": {"Vzz_1e21_V_per_m2": -8.74, "asymmetry": 0.68, "isotope": "17O", "quadrupole_coupling_size_MHz": 5.41, "highest_NQR_line_MHz": 1.51}, "Se": {"Vzz_1e21_V_per_m2": 8.45, "asymmetry": 0.65}}}, "structure": {"cell": {"a": 7.875, "b": 6.827, "c": 5.565}, "sites": [["Co", "4a", 0.0957, 0.1546, 0], ["Ge", "4a", 0.106, 0.613, 0.1048], ["O", "4a", 0.0251, 0.413, 0.8973], ["Se", "4a", 0.0998, 0.1186, 0.4282]], "relaxed_in": "r²SCAN", "starting_structure": "a calculated one from the Open Quantum Materials Database"}, "ground_state": {"method": "r²SCAN", "program": "dft", "energy_above_hull_meV_per_atom": 234, "magnetic_order": "antiferromagnetic"}, "notes_on_the_results": {"notes": ["By Löwdin's projections, Co's d orbitals hold 7.47 electrons, and dxy + dx²−y² − (dxz + dyz)/2 − dz² is −0.20, with z along the axis of Vzz. These counts move charge from anions to cations, so they compare only between sites with like neighbours, and to about 0.03 electron. A positive imbalance makes Vzz more positive, but uneven p orbitals, which aren't counted, often outweigh it.", "The gradients are those of the magnetic state, whose order, uneven filling of the orbitals or slight distortion can give a site a gradient or an asymmetry that the structure's symmetry forbids. Where it makes a site's atoms differ, the largest is given. Vzz runs from +8.02 to +8.45 at Se. An NQR line leaves out the hyperfine field of that order, which would split it.", "The remaining notes are on the crystal's structure and ground state.", "In its magnetic order, a distortion shifts atoms by up to 0.01 Å, which is averaged out in the structure that is given.", "Without a U, the gap in r²SCAN of a compound with moments on an open d shell can be several times too narrow."]}, "run_times": {"this_property": ["r²SCAN single point with electric field gradients (32 atoms, 75 k-points, spin-polarised): 1.7 min on 16 vCPUs (AMD EPYC).", "r²SCAN single point (32 atoms, 75 k-points, spin-polarised): 2.2 min on 16 vCPUs (AMD EPYC).", "Together these used 63 vCPU-minutes."]}}